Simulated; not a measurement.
{"formula": "Li2Ti2CoIrSi2", "space_group": "P-4m2", "property": "relaxed structure and formation energy", "method": {"name": "r²SCAN", "program": "dft", "known_error": "On alloys and other crystals with few anions or none in our tests, it missed measured formation enthalpies by 0.05 eV per atom and volumes by 1.5% on average."}, "notes": ["A learned potential took the relaxation's first steps, and DFT finished it. No distortion of lower symmetry was looked for, except any that an order of spins or orbitals brings, so the crystal may be unstable against one.", "The values with spin–orbit coupling rest on a further run, with no atom moved. All the others leave it out.", "The hull is built from a list of measured and predicted phases of these elements, in the same method. Most of those were relaxed by a learned potential and then loosely by DFT, which in a few left the potential's cell as it was.", "In our tests the cohesive energies of 22 transition metals missed by 0.4 eV per atom on average, and a compound carries its elements' errors in proportion.", "A label such as Li1 counts that element's sites, in the structure's order.", "Our list of phases has no other structure of this formula, so none was compared.", "r²SCAN puts the magnetic metals Cr, Fe and Co too low in energy beside many of their compounds, so one that has been made can seem unstable, most of all where that element is among its competing phases. In our tests, the formation energies of CoSb, Co₂P, Zr₂Co, HfCo₂, FeGe, FeSi and Cr₃Si lay about 0.1 to 0.2 eV per atom above measured ones, but those of Pt's alloys with Cr or Fe (CrPt₃, FePt, FePt₃ and Fe₃Pt) lay about as far below.", "In an intermetallic compound, boride, carbide or silicide of a transition metal, the gap in r²SCAN can be too wide as well as too narrow."], "values": {"formation_energy_eV_per_atom": -0.742, "energy_above_hull_meV_per_atom": 10, "cohesive_energy_eV_per_atom": 4.96, "band_gap_eV": 1.26, "gap_is_direct": false, "least_direct_gap_eV": 1.58, "density_g_per_cm3": 6.97, "volume_Å3_per_atom": 12.42, "magnetic_order": "none", "formation_energy_with_spin_orbit_eV_per_atom": -0.74, "band_gap_with_spin_orbit_eV": 1.25, "least_direct_gap_with_spin_orbit_eV": 1.55, "dimensions_of_bonding": 3, "is_polar": false, "nearest_neighbours_Å": {"Li–Ti": 2.48, "Ti–Co": 2.48, "Li–Si": 2.5, "Ir–Si": 2.55}, "neighbours": {"Li1": "4 Ti at 2.48 Å, 4 Si at 2.50 Å, 4 Co at 2.91 Å and 2 Ir at 2.93 Å", "Li2": "4 Si at 2.55 Å, 4 Ti at 2.58 Å, 4 Ir at 2.91 Å and 2 Co at 2.93 Å", "Ti": "4 Li (2 at 2.48 and 2 at 2.58 Å), 2 Co at 2.48 Å, 2 Ir at 2.58 Å and 5 Si (1 at 2.80 and 4 at 2.91 Å)", "Co": "4 Ti at 2.48 Å, 4 Si at 2.50 Å and 6 Li (4 at 2.91 and 2 at 2.93 Å)", "Ir": "4 Si at 2.55 Å, 4 Ti at 2.58 Å and 6 Li (4 at 2.91 and 2 at 2.93 Å)", "Si": "4 Li (2 at 2.50 and 2 at 2.55 Å), 2 Co at 2.50 Å, 2 Ir at 2.55 Å and 5 Ti (1 at 2.80 and 4 at 2.91 Å)"}, "lowest_mixture_of_other_formulas": [{"formula": "LiTiIrSi", "space_group": "F-43m", "share_of_atoms": 0.5, "formation_energy_eV_per_atom": -0.917, "structure_is_from": "OQMD"}, {"formula": "LiTiCoSi", "space_group": "F-43m", "share_of_atoms": 0.5, "formation_energy_eV_per_atom": -0.588, "structure_is_from": "OQMD"}], "energy_above_that_mixture_meV_per_atom": 10}, "structure": {"cell": {"a": 4.116, "c": 5.864}, "sites": [["Li", "1a", 0, 0, 0], ["Li", "1c", 0.5, 0.5, 0.5], ["Ti", "2g", 0, 0.5, 0.2355], ["Co", "1b", 0.5, 0.5, 0], ["Ir", "1d", 0, 0, 0.5], ["Si", "2g", 0, 0.5, 0.7574]], "relaxed_in": "r²SCAN", "before_relaxation": {"source": "a calculated one from the Open Quantum Materials Database", "space_group": "P-4m2", "cell": {"a": 4.122, "c": 5.873}, "sites": [["Li", "1a", 0, 0, 0], ["Li", "1c", 0.5, 0.5, 0.5], ["Ti", "2g", 0, 0.5, 0.236], ["Co", "1b", 0.5, 0.5, 0], ["Ir", "1d", 0, 0, 0.5], ["Si", "2g", 0, 0.5, 0.7579]]}}, "notes_on_the_results": {"notes": ["The formation energy is relative to bcc Li, ω-Ti (lower in r²SCAN than its usual form), ferromagnetic fcc Co (lower in r²SCAN than its usual form), fcc Ir and diamond Si.", "No moments survive from a start with parallel spins.", "The band gap is indirect, from R to M. The least direct gap lies at A."]}, "run_times": {"relaxation_and_ground_state": ["The learned potential PET-OMat, first guess at the structure, which DFT may not use (8 atoms): 10 s on 4 vCPUs (AMD EPYC).", "r²SCAN single point, 3 runs (8 atoms): from 3 s (64 k-points) to 22 s (96 k-points, spin-polarised) on 4 vCPUs, summing to 39 s.", "r²SCAN relaxation (8 atoms, 96 k-points, 5 steps): 14 s on 4 vCPUs (AMD EPYC).", "r²SCAN single point with band energies, 2 runs (8 atoms, 96 k-points): 6 s (bands at 27 k-points) and 31 s (bands at 79 k-points) on 4 vCPUs.", "r²SCAN+SOC single point with band energies (8 atoms, 64 k-points, bands at 11 k-points): 31 s on 4 vCPUs (Intel Xeon).", "Together these used 8.7 vCPU-minutes."]}}